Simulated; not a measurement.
{"what": "The passage of one Na atom through monolayer 1H-MoS₂ with three empty S columns about one ring.", "series": ["Metals through monolayer 1H-MoS₂ with three empty S columns about one ring (the metal changes)", "Na through openings in monolayer 1H-MoS₂ (the opening changes)"], "method": "Plane-wave PAW DFT in our DFT code, with a smooth cutoff about 450 eV, Gaussian smearing of 0.01 eV, a dipole correction and a search for lower electronic states at each minimum and top. Structures, and every value that names no other method, are from r²SCAN+rVV10 on Γ alone, at its own lattice constant. The values of HSE06+rVV10, rev-vdW-DF2, RPBE are single points at those structures, and not their own minima or saddles. HSE06's rVV10 has our DFT code's own fitted damping. RPBE has no dispersion. Each value under energies includes the change that r²SCAN+rVV10 gave on a Γ-centred 3×3 k-mesh. The periodic cell is neutral, with one guest, and the sheet free-standing, with no substrate, metal film or field. Energies are static, with no zero-point or thermal terms, and with collinear spin and no spin–orbit coupling.", "search": "The learned potential PET-MAD-S 1.6 proposed the structures: it dropped the atom on up to ten spots of each face (or of one, where they're alike) and put it at 16 random places in the sheet, all within 2.4 Å of the defect's middle, and relaxed 11 ways through, of which 2 had their minima relaxed in DFT. The minima and tops given here were then relaxed in r²SCAN+rVV10, with every atom free and the cell fixed, the tops by a climbing elastic band. The atom was also dropped into the widest channel in r²SCAN+rVV10 itself. The path is the lowest over all those hops, which may be joined through copies by symmetry. Hops that looked far lower than the highest weren't climbed. No path was tried on which the atom stays behind in place of one of the sheet's, so a lower route may exist. The landings and the path were chosen on the coarser k-mesh. In choosing the deepest minimum, one more within 0.15 eV of the lowest was also compared on the finer one.", "lab_check": "The barriers are unchecked, as we found no measured one for a metal's passage through a known opening. Against related measurements, mostly on supported sheets or bulk crystals, r²SCAN+rVV10 missed two of our marks. Taking a top under the free atom's energy plus 0.3 eV as passable, it gave 4 of 5 reported outcomes (3 of them inferred with DFT's help), but not the only one that was blocked, Au at bilayer silica. For K on graphene it gave a binding 46% (0.46 eV) stronger, and a height just over 7% lower, than those on graphite, against marks of 25% and 7%. It met our marks on 6 bond lengths in graphene's holes (1.2% off on average; 4 are EXAFS fits of N-doped carbon powders) and on adatoms' sites and magnetism (5 of 6 right, but not Co's site).", "known_errors": "The search can miss a lower path or minimum. A second one, with other random starts and twice the effort, moved 5 of 58 random cases' barriers by over 0.1 eV: one down by 0.4 eV (53%), and four up by 8 to 14%. Another learned potential led DFT to a barrier over 0.1 eV lower in 2 of 27 (by 4 to 5%), and to such a deeper minimum in 1 of 28 (by 7% of its binding). Cells about twice as large moved 10 barriers by 0.05 eV on average (1.5% of their mean, but 45% of the smallest), and their binding energies by up to 7%, though the cases that depend most on the k-mesh weren't among them. In 4 cases VASP, on the same structures, differed by up to 0.02 eV in the barrier (at most 8%) and up to 0.13 eV in the binding energy (29% of that one).", "definitions": "A minimum counts if the guest has pulled none of the sheet's atoms from its place and lies within 3.2 Å of the defect's axis, or else only where no other was found. A landing is the lowest such one that an atom dropped from that side relaxed into, which can lie within the sheet, or at which the proposed paths stopped at over 2.1 Å from the middle on that side, if the way from there has the same top. A barrier is the path's top over that landing, so it leaves out the energy to get away again afterwards. The binding energy is the free atom's and the empty sheet's, less that of the deepest minimum that counts, which needn't lie on the path. A height is over the sheet's middle plane, as that lies about the atom. The solid metal is bcc Na.", "empty_sheet": {"cell": "Mo27S48", "unstrained_lattice_constant_A": 3.172, "faces_are_alike": true, "widest_straight_channel_radius_to_the_nuclei_A": 1.84, "cell_moment_muB": {"r²SCAN+rVV10": 2.0, "HSE06+rVV10": 2.0, "rev-vdW-DF2": 0.0, "RPBE": 2.0}, "highest_filled_and_lowest_empty_level_from_the_upper_vacuum_eV": {"r²SCAN+rVV10": [-5.76, -5.4], "HSE06+rVV10": [-6.04, -5.14]}, "about": "This is the lowest form that was found from starts near the plain cut. One whose atoms have hopped to other sites could be lower.", "largest_move_as_the_opening_relaxed_A": 0.34}, "free_atom_moment_muB": {"r²SCAN+rVV10": 1.0, "HSE06+rVV10": 1.0, "rev-vdW-DF2": 1.0, "RPBE": 1.0}, "energies": {"barrier_from_above_eV": {"r²SCAN+rVV10": 4.18, "HSE06+rVV10": 3.73, "rev-vdW-DF2": 4.36, "RPBE": 4.66}, "binding_energy_eV": {"r²SCAN+rVV10": 2.97, "HSE06+rVV10": 2.85, "rev-vdW-DF2": 2.85, "RPBE": 2.59}, "top_over_the_free_atom_eV": {"r²SCAN+rVV10": 1.21, "HSE06+rVV10": 0.88, "rev-vdW-DF2": 1.51, "RPBE": 2.07}, "deepest_minimum_over_the_solid_metal_eV": {"r²SCAN+rVV10": -1.84}, "top_over_the_solid_metal_eV": {"r²SCAN+rVV10": 2.35}, "deepest_minimum_over_an_adatom_on_the_perfect_sheet_eV": {"r²SCAN+rVV10": -1.47, "HSE06+rVV10": -1.39, "rev-vdW-DF2": -1.66, "RPBE": -1.72}, "top_over_an_adatom_on_the_perfect_sheet_eV": {"r²SCAN+rVV10": 2.71, "HSE06+rVV10": 2.35, "rev-vdW-DF2": 2.7, "RPBE": 2.94}}, "agreement": {"barrier_from_above": "The 4 functionals span 0.93 eV (22% of r²SCAN+rVV10's value), and agree on the sign.", "binding_energy": "The 4 functionals span 0.38 eV (13% of r²SCAN+rVV10's value), and agree on the sign.", "top_over_the_free_atom": "The 4 functionals span 1.19 eV (98% of r²SCAN+rVV10's value), and agree on the sign."}, "rates": {"about": "log₁₀ of the passages a second of an atom at the upper landing, by Arrhenius's law with an assumed, and not calculated, attempt frequency of 10¹³ per second. It leaves out getting away on the far side, and the atom's leaving by easier ways.", "at_100_C": {"r²SCAN+rVV10": -43.5, "HSE06+rVV10": -37.4, "rev-vdW-DF2": -45.9, "RPBE": -49.9, "spread_in_decades": 12.6}, "at_400_C": {"r²SCAN+rVV10": -18.3, "HSE06+rVV10": -14.9, "rev-vdW-DF2": -19.6, "RPBE": -21.9, "spread_in_decades": 7.0}}, "landing_from_above": {"height_A": 2.82, "nearest_neighbours_A": {"S": [3.13, 3.15, 3.17], "Mo": [3.19, 3.43]}, "guest_hirshfeld_moment_muB": 0.0, "guest_bader_charge_e": 0.88, "largest_move_of_a_sheet_atom_A": 0.11, "cell_moment_muB": {"r²SCAN+rVV10": 1.0, "HSE06+rVV10": 1.0, "rev-vdW-DF2": 1.0, "RPBE": 1.0}, "highest_filled_and_lowest_empty_level_from_the_upper_vacuum_eV": {"r²SCAN+rVV10": [-5.27, -4.74], "HSE06+rVV10": [-5.55, -4.6]}}, "top_of_the_path": {"height_A": 0.0, "nearest_neighbours_A": {"Mo": [2.38, 2.48, 2.62, 3.23]}, "guest_hirshfeld_moment_muB": 0.0, "guest_bader_charge_e": 0.75, "sheet_bonds_opened": ["Mo–Mo from 2.81 to 3.65 Å", "Mo–Mo from 2.84 to 4.66 Å"], "largest_move_of_a_sheet_atom_A": 1.13, "cell_moment_muB": {"r²SCAN+rVV10": 1.0, "HSE06+rVV10": 1.0, "rev-vdW-DF2": 1.0, "RPBE": 1.0}, "highest_filled_and_lowest_empty_level_from_the_upper_vacuum_eV": {"r²SCAN+rVV10": [-5.94, -5.43], "HSE06+rVV10": [-6.22, -5.34]}, "energy_of_bending_the_sheet_alone_eV": 1.96}, "path": {"about": "From above to below, in r²SCAN+rVV10, without the finer mesh. Energies count from the landing from above, and the images' include the smearing's entropy.", "steps": [{"minimum_eV": 0.0, "height_A": 2.82, "nearest_neighbours_A": {"S": [3.13, 3.15, 3.17], "Mo": [3.19, 3.43]}}, {"hop": "climbed", "top_eV": 4.12, "images_height_A": [2.82, 2.79, 2.77, 1.89, 0.0, -1.74, -2.79, -2.79, -2.82], "images_eV": [0.0, 0.06, 0.02, 1.0, 4.13, 1.24, 0.01, 0.06, 0.0], "images_cell_moment_muB": [1.0, 1.0, 1.0, 1.0, 1.0, 1.0, 1.0, 1.0, 1.0]}, {"minimum_eV": 0.0, "height_A": -2.82, "nearest_neighbours_A": {"S": [3.13, 3.15, 3.17], "Mo": [3.19, 3.43]}}], "crosses_this_far_from_the_axis_A": 1.9, "higher_paths_tops_eV": [4.47]}, "structures": {"about": "Cartesian positions in Å, from r²SCAN+rVV10, of the guest and of 24 of the sheet's atoms about its way.", "cell": [[14.276, 8.242, 0.0], [-14.276, 8.242, 0.0], [0.0, 0.0, 17.0]], "empty": ["Mo 3.05 1.74 0.00", "S -3.13 3.54 1.55", "S -3.13 3.54 -1.55", "Mo 0.00 1.65 0.00", "Mo -1.56 4.42 0.00", "S 0.00 3.32 1.59", "S 0.00 3.32 -1.59", "Mo 1.56 4.42 0.00", "S 3.13 3.54 1.55", "S 3.13 3.54 -1.55", "Mo -3.07 -3.56 0.00", "S -1.51 -4.49 1.54", "S -1.51 -4.49 -1.54", "Mo 0.00 -3.51 0.00", "Mo -1.57 -0.68 0.00", "Mo 1.57 -0.68 0.00", "S 2.95 -1.66 1.58", "S 2.95 -1.66 -1.58", "Mo -4.66 -0.88 0.00", "S -2.95 -1.66 1.58", "S -2.95 -1.66 -1.58", "S -4.67 0.93 1.55", "S -4.67 0.93 -1.55", "Mo -3.05 1.74 0.00"], "landing_from_above": ["Na 0.01 -2.00 2.81", "Mo 3.05 1.73 0.00", "S -3.12 3.53 1.55", "S -3.12 3.53 -1.54", "Mo 0.06 1.58 0.00", "Mo -1.55 4.40 0.00", "S 0.01 3.29 1.59", "S 0.01 3.28 -1.58", "Mo 1.55 4.41 0.00", "S 3.13 3.54 1.55", "S 3.13 3.54 -1.55", "Mo -3.09 -3.56 -0.01", "S -1.51 -4.44 1.53", "S -1.52 -4.46 -1.56", "Mo -0.01 -3.44 -0.04", "Mo -1.52 -0.78 -0.02", "Mo 1.52 -0.69 -0.01", "S 2.92 -1.64 1.58", "S 2.93 -1.65 -1.59", "Mo -4.66 -0.88 0.00", "S -2.94 -1.67 1.58", "S -2.96 -1.68 -1.59", "S -4.65 0.93 1.55", "S -4.65 0.93 -1.54", "Mo -3.03 1.72 0.00"], "top_of_the_path": ["Na -1.76 0.72 0.00", "Mo 3.18 1.84 0.00", "S -3.25 3.78 1.64", "S -3.25 3.78 -1.64", "Mo 0.67 1.66 0.00", "Mo -1.62 4.39 0.00", "S 0.06 3.32 1.57", "S 0.06 3.32 -1.57", "Mo 1.61 4.49 0.00", "S 3.20 3.63 1.57", "S 3.20 3.63 -1.57", "Mo -3.10 -3.67 0.00", "S -1.62 -4.65 1.61", "S -1.62 -4.65 -1.61", "Mo -0.15 -3.77 0.00", "Mo -0.93 -1.62 0.00", "Mo 1.69 -0.60 0.00", "S 2.99 -1.67 1.60", "S 2.99 -1.67 -1.60", "Mo -4.61 -0.81 0.00", "S -2.76 -1.74 1.53", "S -2.76 -1.74 -1.53", "S -4.88 0.92 1.63", "S -4.88 0.92 -1.62", "Mo -3.67 2.15 0.00"]}, "run_times": ["relaxation with r²SCAN+rVV10 in our DFT code (3 atoms): 6 s on 8 vCPUs (AMD EPYC).", "starting structures, relaxed by the learned potential PET-MAD-S 1.6 (75 atoms): 55 s on 4 vCPUs (AMD EPYC).", "r²SCAN+rVV10 relaxations in our DFT code, with searches for lower electronic states, 25 runs (75 to 76 atoms): 281 to 1,198 s each on 16 vCPUs (AMD EPYC, Intel Xeon).", "a search for resting places and paths, by the learned potential PET-MAD-S 1.6 (76 atoms): 611 s on 8 vCPUs (Intel Xeon).", "r²SCAN+rVV10 climbing elastic band in our DFT code, with a search for lower electronic states at its top, 2 runs (76 atoms): 2,373 to 2,509 s each on 16 vCPUs (AMD EPYC).", "single points in our DFT code, with searches for lower electronic states, by r²SCAN+rVV10, rev-vdW-DF2, RPBE, 5 runs (1 to 76 atoms): 30 to 1,708 s each on 16 vCPUs (AMD EPYC, AMD EPYC 9755, Intel Xeon).", "HSE06+rVV10 single point in our DFT code, started from r²SCAN+rVV10's, with searches for lower electronic states, 2 runs (76 atoms): 62 to 80 s each on one H100.", "single points in our DFT code, with searches for lower electronic states, by r²SCAN+rVV10 (75 atoms): 557 s on 16 vCPUs (Intel Xeon).", "HSE06+rVV10 single point in our DFT code, started from r²SCAN+rVV10's, with searches for lower electronic states, 2 runs (1 to 75 atoms): 17 to 61 s each on one H200.", "r²SCAN+rVV10 relaxation of the solid metal in our DFT code (1 atoms): 9 s on 8 vCPUs (AMD EPYC)."]}